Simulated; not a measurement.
{"series": "Ions by the loss of I from PIₙ, in the gas", "what_changes": "the number of I ligands, n", "about": "These values are gathered from the members' own records, and the series may have further members that aren't given here. A pair of members is compared in the methods that have both. The methods disagree on it if two put it in opposite orders, each by more than any stated margin, and it's otherwise too close to tell if one is within that margin. Signs are counted likewise. A percentage is null where the mean size is within the margin. Agreement between methods doesn't show that they're right.", "quantities": [{"quantity": "the threshold at 0 K of dissociative attachment, with the electron on what is lost, in eV", "methods_and_checks": ["A threshold is the least energy that an electron has to bring for the parts at rest, with no barrier or resonance calculated, and a negative one means that the step gives out energy. Single points in PySCF, in a triple-zeta basis with diffuse functions (quadruple zeta for CCSD(T)), on ωB97X-D3(BJ) structures, with a shared spin–orbit shift and, unless the value is vertical, zero-point energy. A member may never have been made. Each ion has the lowest form that any start reached. Other isomers weren't searched for, and may lie lower. Thresholds of attachment aren't checked against measurements."], "members": [{"member": "e⁻ + PI → P + I⁻", "ωB97M-V": -0.8, "PBE0-D3(BJ)": -0.63, "r²SCAN-D4": -0.66, "B2GP-PLYP-D3(BJ)": -0.79, "CCSD(T)": -0.93}, {"member": "e⁻ + PI2 → PI + I⁻", "ωB97M-V": -0.95, "PBE0-D3(BJ)": -0.85, "r²SCAN-D4": -0.93, "B2GP-PLYP-D3(BJ)": -0.91, "CCSD(T)": -1.03}, {"member": "e⁻ + PI3 → PI2 + I⁻", "ωB97M-V": -1.12, "PBE0-D3(BJ)": -1.08, "r²SCAN-D4": -1.2, "B2GP-PLYP-D3(BJ)": -1.05, "CCSD(T)": -1.16}], "agreement": {"margin": 0.05, "all methods": {"on_each_member's_sign": {"agree": 3, "disagree": 0}, "on_each_pair's_order": {"agree": 3, "disagree": 0}}, "PBE0-D3(BJ) against ωB97M-V": {"on_each_member's_sign": {"agree": 3, "disagree": 0}, "on_each_pair's_order": {"agree": 3, "disagree": 0}, "mean_difference": 0.103, "mean_absolute_difference_as_percent_of_the_mean_size": 10.8, "mean_absolute_difference_in_changes_between_members_as_percent_of_their_mean_size": 40.6}, "r²SCAN-D4 against ωB97M-V": {"on_each_member's_sign": {"agree": 3, "disagree": 0}, "on_each_pair's_order": {"agree": 3, "disagree": 0}, "mean_difference": 0.0267, "mean_absolute_difference_as_percent_of_the_mean_size": 8.4, "mean_absolute_difference_in_changes_between_members_as_percent_of_their_mean_size": 68.7}, "B2GP-PLYP-D3(BJ) against ωB97M-V": {"on_each_member's_sign": {"agree": 3, "disagree": 0}, "on_each_pair's_order": {"agree": 3, "disagree": 0}, "mean_difference": 0.04, "mean_absolute_difference_as_percent_of_the_mean_size": 4.2, "mean_absolute_difference_in_changes_between_members_as_percent_of_their_mean_size": 18.8}, "CCSD(T) against ωB97M-V": {"on_each_member's_sign": {"agree": 3, "disagree": 0}, "on_each_pair's_order": {"agree": 3, "disagree": 0}, "mean_difference": -0.0833, "mean_absolute_difference_as_percent_of_the_mean_size": 8.7, "mean_absolute_difference_in_changes_between_members_as_percent_of_their_mean_size": 28.1}}}, {"quantity": "the threshold at 0 K of dissociative ionisation, in eV", "methods_and_checks": ["A threshold is the least energy that an electron has to bring for the parts at rest, with no barrier or resonance calculated, and a negative one means that the step gives out energy. Single points in PySCF, in a triple-zeta basis with diffuse functions (quadruple zeta for CCSD(T)), on ωB97X-D3(BJ) structures, with a shared spin–orbit shift and, unless the value is vertical, zero-point energy. A member may never have been made. Each ion has the lowest form that any start reached. Other isomers weren't searched for, and may lie lower. The check that follows covers only the members that are marked as within it. On 16 measured thresholds of dissociative ionisation (of halomethanes, three hydrides and three carbonyls), ωB97M-V is off by a mean of 0.25 eV (2.1%), which passes the limit of 3% that was set beforehand, as do its trends."], "members": [{"member": "e⁻ + PI → P⁺ + I + 2 e⁻", "ωB97M-V": 12.38, "PBE0-D3(BJ)": 12.85, "r²SCAN-D4": 12.96, "B2GP-PLYP-D3(BJ)": 12.47, "CCSD(T)": 12.5}, {"member": "e⁻ + PI2 → PI⁺ + I + 2 e⁻", "ωB97M-V": 10.54, "PBE0-D3(BJ)": 10.82, "r²SCAN-D4": 10.8, "B2GP-PLYP-D3(BJ)": 10.58, "CCSD(T)": 10.49}, {"member": "e⁻ + PI3 → PI2⁺ + I + 2 e⁻", "ωB97M-V": 9.93, "PBE0-D3(BJ)": 10.05, "r²SCAN-D4": 9.93, "B2GP-PLYP-D3(BJ)": 9.91, "CCSD(T)": 9.85}], "agreement": {"margin": 0.05, "all methods": {"on_each_member's_sign": {"agree": 3, "disagree": 0}, "on_each_pair's_order": {"agree": 3, "disagree": 0}}, "PBE0-D3(BJ) against ωB97M-V": {"on_each_member's_sign": {"agree": 3, "disagree": 0}, "on_each_pair's_order": {"agree": 3, "disagree": 0}, "mean_difference": 0.29, "mean_absolute_difference_as_percent_of_the_mean_size": 2.6, "mean_absolute_difference_in_changes_between_members_as_percent_of_their_mean_size": 14.3}, "r²SCAN-D4 against ωB97M-V": {"on_each_member's_sign": {"agree": 3, "disagree": 0}, "on_each_pair's_order": {"agree": 3, "disagree": 0}, "mean_difference": 0.28, "mean_absolute_difference_as_percent_of_the_mean_size": 2.6, "mean_absolute_difference_in_changes_between_members_as_percent_of_their_mean_size": 23.7}, "B2GP-PLYP-D3(BJ) against ωB97M-V": {"on_each_member's_sign": {"agree": 3, "disagree": 0}, "on_each_pair's_order": {"agree": 3, "disagree": 0}, "mean_difference": 0.0367, "mean_absolute_difference_as_percent_of_the_mean_size": 0.5, "mean_absolute_difference_in_changes_between_members_as_percent_of_their_mean_size": 4.5}, "CCSD(T) against ωB97M-V": {"on_each_member's_sign": {"agree": 3, "disagree": 0}, "on_each_pair's_order": {"agree": 3, "disagree": 0}, "mean_difference": -0.00333, "mean_absolute_difference_as_percent_of_the_mean_size": 0.8, "mean_absolute_difference_in_changes_between_members_as_percent_of_their_mean_size": 8.2}}}, {"quantity": "the threshold at 0 K of dissociative attachment, with the electron on what remains, in eV", "methods_and_checks": ["A threshold is the least energy that an electron has to bring for the parts at rest, with no barrier or resonance calculated, and a negative one means that the step gives out energy. Single points in PySCF, in a triple-zeta basis with diffuse functions (quadruple zeta for CCSD(T)), on ωB97X-D3(BJ) structures, with a shared spin–orbit shift and, unless the value is vertical, zero-point energy. A member may never have been made. Each ion has the lowest form that any start reached. Other isomers weren't searched for, and may lie lower. Thresholds of attachment aren't checked against measurements."], "members": [{"member": "e⁻ + PI → P⁻ + I", "ωB97M-V": 1.35, "PBE0-D3(BJ)": 1.57, "r²SCAN-D4": 1.57, "B2GP-PLYP-D3(BJ)": 1.46, "CCSD(T)": 1.33}, {"member": "e⁻ + PI2 → PI⁻ + I", "ωB97M-V": 0.49, "PBE0-D3(BJ)": 0.74, "r²SCAN-D4": 0.73, "B2GP-PLYP-D3(BJ)": 0.65, "CCSD(T)": 0.48}, {"member": "e⁻ + PI3 → PI2⁻ + I", "ωB97M-V": -0.31, "PBE0-D3(BJ)": -0.06, "r²SCAN-D4": -0.08, "B2GP-PLYP-D3(BJ)": -0.13, "CCSD(T)": -0.33}], "agreement": {"margin": 0.05, "all methods": {"on_each_member's_sign": {"agree": 3, "disagree": 0}, "on_each_pair's_order": {"agree": 3, "disagree": 0}}, "PBE0-D3(BJ) against ωB97M-V": {"on_each_member's_sign": {"agree": 3, "disagree": 0}, "on_each_pair's_order": {"agree": 3, "disagree": 0}, "mean_difference": 0.24, "mean_absolute_difference_as_percent_of_the_mean_size": 33.5, "mean_absolute_difference_in_changes_between_members_as_percent_of_their_mean_size": 1.8}, "r²SCAN-D4 against ωB97M-V": {"on_each_member's_sign": {"agree": 3, "disagree": 0}, "on_each_pair's_order": {"agree": 3, "disagree": 0}, "mean_difference": 0.23, "mean_absolute_difference_as_percent_of_the_mean_size": 32.1, "mean_absolute_difference_in_changes_between_members_as_percent_of_their_mean_size": 1.2}, "B2GP-PLYP-D3(BJ) against ωB97M-V": {"on_each_member's_sign": {"agree": 3, "disagree": 0}, "on_each_pair's_order": {"agree": 3, "disagree": 0}, "mean_difference": 0.15, "mean_absolute_difference_as_percent_of_the_mean_size": 20.9, "mean_absolute_difference_in_changes_between_members_as_percent_of_their_mean_size": 4.2}, "CCSD(T) against ωB97M-V": {"on_each_member's_sign": {"agree": 3, "disagree": 0}, "on_each_pair's_order": {"agree": 3, "disagree": 0}, "mean_difference": -0.0167, "mean_absolute_difference_as_percent_of_the_mean_size": 2.3, "mean_absolute_difference_in_changes_between_members_as_percent_of_their_mean_size": 0.6}}}]}